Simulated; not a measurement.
{"formula": "HfRuAl5", "space_group": "P4/mmm", "property": "relaxed structure and formation energy", "method": {"name": "r²SCAN", "program": "dft", "known_error": "On alloys and other crystals with few anions or none in our tests, it missed measured formation enthalpies by 0.05 eV per atom and volumes by 1.5% on average. Its competing phases and elements may have used any of our builds. Put on one zero, their energies agreed within 0.13 meV per atom in nine of ten, but about one magnetic run in fifty ended in another state."}, "notes": ["A learned potential took the relaxation's first steps, and DFT finished it. No distortion of lower symmetry was looked for, except any that an order of spins or orbitals brings, so the crystal may be unstable against one.", "The values with spin–orbit coupling rest on a further run, with no atom moved. All the others leave it out.", "The hull is built from a list of measured and predicted phases of these elements, in the same method. Most of those were relaxed by a learned potential and then loosely by DFT, which in a few left the potential's cell as it was.", "In our tests the cohesive energies of 22 transition metals missed by 0.4 eV per atom on average, and a compound carries its elements' errors in proportion.", "The states at the Fermi level are averaged over about 0.1 eV.", "A label such as Al1 counts that element's sites, in the structure's order.", "The formation energy is relative to hcp Hf, hcp Ru and fcc Al.", "Our list of phases has no other structure of this formula, so none was compared."], "values": {"formation_energy_eV_per_atom": -0.528, "energy_above_hull_meV_per_atom": 52, "cohesive_energy_eV_per_atom": 4.9, "band_gap_eV": 0.0, "states_at_fermi_level_per_eV_per_atom": 0.35, "unenhanced_sommerfeld_coefficient_mJ_per_K2_per_mol_of_atoms": 0.82, "density_g_per_cm3": 5.89, "volume_Å3_per_atom": 16.7, "magnetic_order": "none", "formation_energy_with_spin_orbit_eV_per_atom": -0.526, "band_gap_with_spin_orbit_eV": 0.0, "states_at_fermi_level_with_spin_orbit_per_eV_per_atom": 0.35, "dimensions_of_bonding": 3, "is_polar": false, "nearest_neighbours_Å": {"Ru–Al": 2.48, "Al–Al": 2.7, "Hf–Al": 2.9}, "neighbours": {"Hf": "12 Al (8 at 2.90 and 4 at 2.94 Å) and 2 Ru at 3.37 Å", "Ru": "8 Al at 2.48 Å and 2 Hf at 3.37 Å", "Al1": "8 Al at 2.90 Å and 4 Hf at 2.94 Å [cuboctahedron]", "Al2": "2 Ru at 2.48 Å, 7 Al (1 at 2.70, 2 at 2.90 and 4 at 2.94 Å) and 2 Hf at 2.90 Å"}, "lowest_mixture_of_other_formulas": [{"formula": "HfAl3", "space_group": "I4/mmm", "share_of_atoms": 0.571, "formation_energy_eV_per_atom": -0.439, "structure_is_from": "the Materials Project"}, {"formula": "RuAl2", "space_group": "Fddd", "share_of_atoms": 0.429, "formation_energy_eV_per_atom": -0.769, "structure_is_from": "the Materials Project"}], "energy_above_that_mixture_meV_per_atom": 52}, "structure": {"cell": {"a": 4.165, "c": 6.74}, "sites": [["Hf", "1a", 0, 0, 0], ["Ru", "1b", 0, 0, 0.5], ["Al", "1c", 0.5, 0.5, 0], ["Al", "4i", 0, 0.5, 0.2994]], "relaxed_in": "r²SCAN", "before_relaxation": {"source": "a calculated one from the Alexandria database", "space_group": "P4/mmm", "cell": {"a": 4.19, "c": 6.779}, "sites": [["Hf", "1a", 0, 0, 0], ["Ru", "1b", 0, 0, 0.5], ["Al", "1c", 0.5, 0.5, 0], ["Al", "4i", 0, 0.5, 0.2999]]}}, "notes_on_the_results": {"notes": ["No lower state came from starting with parallel or opposed spins."]}, "run_times": {"relaxation_and_ground_state": ["The learned potential PET-MAD, first guess at the structure, which DFT may not use (7 atoms): 8 s on 4 vCPUs (AMD EPYC).", "r²SCAN single point, 10 runs: from 6 s (7 atoms, 288 k-points, light settings) to 19 s (14 atoms, 144 k-points, spin-polarised, light settings) on 4 vCPUs (AMD EPYC), summing to 1.9 min.", "r²SCAN relaxation (7 atoms, 384 k-points, 5 steps): 13 s on 4 vCPUs (AMD EPYC).", "r²SCAN single point with band energies (7 atoms, 384 k-points, bands at 186 k-points): 11 s on 4 vCPUs (AMD EPYC).", "r²SCAN single point with density of states (7 atoms, 245 k-points, 1,960-point k-mesh for the density of states): 12 s on 4 vCPUs (AMD EPYC).", "r²SCAN+SOC single point with density of states (7 atoms, 245 k-points, 1,960-point k-mesh for the density of states): 12 s on 16 vCPUs (AMD EPYC).", "Together these used 14 vCPU-minutes."]}}